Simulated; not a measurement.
{"material": "amorphous SiO₂/largely crystalline HfO₂ with an oxide layer of 75% Pa and 25% V", "family": "dipole layers between amorphous silica and largely crystalline hafnia", "design": {"dopant": "V", "codopant": "Pa", "share": 75}, "added_cations_1e14_per_cm2": {"Pa": 5.44, "V": 1.81}, "method": "Learned potentials made this structure. NEP89 quenched the two films, and PET-MAD relaxed them, and then, with every mass set to 25 u, melted the middle of the stack at 5000 K, held it at 3200 K for 4.5 ps, cooled it to 1400 K in 9 ps and then to 100 K, and relaxed it. r²SCAN at 500 eV (PAW, Γ point, dipole correction) then relaxed it for up to 12 steps, towards 0.12 eV/Å. Atoms tagged 0 stayed where the potentials put them, and those tagged 2 moved as one body. The undoped stacks' and crystalline oxides' values were calculated beforehand in the DFT code, with the same PAW files. A threshold shift is the vacuum step of a blank, which is the same stack with a layer of HfO₂, less this stack's.", "check_against_measurements": "This method missed its check: for six elements, differences between mean shifts were 0.32 V off, where 0.25 was allowed and predicting no change gives 0.44. That supports a large change's direction, and not its size. The other quantities are unchecked. No measured shift was compared for Pa. No measured shift was compared for V.", "limits": "There is no silicon channel, gate metal or fixed charge, and the layer was put at the interface by hand. The potentials have no explicit long-range electrostatics. PET-MAD's energies favour large dipoles more than r²SCAN's do, so it probably exaggerates differences between layers. The slab's free faces can set its gap. The melt's height is fixed by an assumed volume for each oxide, which the added thickness mostly repeats.", "note": "This is one small glass. Its step scatters from glass to glass by 0.6 to 1.2 V, depending on the layer, so only the mean of many is a prediction. A state's shares are as the DFT code divides it among the atoms, and another division would give other shares.", "zero_of_the_shifts": "The blank only adds HfO₂ to HfO₂, which should shift nothing, yet its vacuum step lies 0.26 ± 0.05 V from that of the stack with no layer, for an unknown cause. So the zero of these shifts is unsure by about that much, and those from the blank were mostly more negative than the measured ones.", "threshold_shift_of_all_cells_V": {"mean": -0.267, "standard_error": 0.06, "cells": 127, "mean_from_the_stack_with_no_layer": -0.001}, "r2SCAN": {"vacuum_step_hafnia_less_silica_eV": -1.811, "slab_gap_eV": 2.496, "highest_filled_state_shares": {"O": 0.94, "Si": 0.02, "Hf": 0.01, "Pa": 0.02, "V": 0.0}, "lowest_empty_state_shares": {"O": 0.24, "Si": 0.0, "Hf": 0.01, "Pa": 0.11, "V": 0.63}, "threshold_shift_V": 0.166, "largest_force_left_eV_per_angstrom": 0.099, "dopants": {"Pa": {"effective_coordination_number": 5.73, "oxygen_bond_angstrom": 2.192, "share_of_its_oxygens_on_Si": 0.26, "share_of_its_oxygens_on_Hf": 0.65}, "V": {"effective_coordination_number": 4.4, "oxygen_bond_angstrom": 1.765, "share_of_its_oxygens_on_Si": 0.2, "share_of_its_oxygens_on_Hf": 0.6}}, "Si_O_Si_bridges": 40, "oxygens_on_one_Si": 16, "O_O_bonds": 0}, "structure_from_the_learned_potentials": {"cell_angstrom": [10.5, 10.5, 30.0], "elements": "O O O O O O Si Si Si O O O Si O Si Si Si Si O O O O O Si O O O Si O O Si O O O Si O O O Si O O Si O O O O O Si Si O Si O O O O O Si O O Si O Si O Si Si Si O O Si O O O O Hf Hf O Hf Hf O O Hf O O O Hf O O O O O O O Hf O Hf O O O O O Hf Hf O O O Hf Hf Hf O Hf O Hf O O O Hf O Hf O O O O O Hf O O O O O Hf O O Hf O Hf O O O Hf O O Hf Hf O O O O O O O Pa V O O O O O O V O Pa Pa O O O O O Pa Pa Pa O O", "tags": "1100110000001101000110000111010110110110110000010000101110000101010101111222211212222121212221212122212221121111211212122121111222121111111122121111111111111111111111111111", "positions_angstrom": [[6.808, 0.753, 15.596], [3.147, 5.493, 10.844], [2.245, 6.961, 6.088], [9.739, 0.756, 5.301], [0.638, 1.065, 11.17], [6.76, 1.586, 11.688], [4.377, 3.445, 6.869], [8.325, 4.834, 6.65], [2.793, 5.748, 7.016], [3.972, 4.904, 6.237], [1.731, 2.239, 8.939], [9.006, 8.667, 5.629], [5.682, 10.47, 9.438], [3.652, 7.905, 10.58], [6.05, 4.673, 8.877], [7.367, 0.021, 11.772], [5.438, 9.182, 6.706], [8.047, 7.608, 6.426], [8.058, 1.578, 7.072], [1.676, 3.388, 11.263], [8.793, 4.06, 12.049], [2.16, 9.079, 7.838], [0.265, 2.458, 6.878], [9.608, 6.411, 8.66], [4.755, 3.789, 8.43], [7.256, 4.072, 9.862], [7.316, 0.875, 18.908], [0.063, 10.053, 11.386], [3.973, 8.956, 6.03], [9.314, 0.968, 16.49], [6.451, 1.424, 6.95], [4.646, 1.441, 13.181], [5.659, 6.967, 20.523], [10.213, 9.863, 7.508], [8.783, 4.242, 10.457], [9.874, 3.121, 9.93], [1.187, 9.284, 5.431], [5.486, 5.997, 9.628], [4.717, 3.983, 15.813], [9.506, 5.06, 7.762], [9.337, 5.784, 10.135], [8.852, 4.358, 13.625], [5.422, 9.258, 8.349], [1.712, 4.614, 7.488], [3.032, 2.526, 6.756], [6.487, 8.022, 6.299], [5.645, 2.652, 6.238], [3.946, 6.513, 9.824], [9.346, 2.083, 6.212], [3.34, 6.514, 8.329], [2.411, 8.58, 6.303], [6.914, 4.845, 7.496], [6.929, 9.908, 10.316], [8.411, 7.38, 8.035], [0.255, 9.406, 9.916], [8.99, 10.278, 11.862], [0.817, 2.422, 10.311], [0.404, 7.352, 8.432], [8.251, 6.157, 5.713], [1.647, 2.975, 7.51], [6.047, 0.08, 6.146], [1.558, 7.49, 16.177], [5.942, 1.275, 8.483], [3.026, 4.119, 11.733], [10.173, 9.781, 5.887], [5.104, 1.759, 11.663], [8.738, 3.546, 5.728], [4.636, 0.622, 10.548], [0.667, 8.96, 8.452], [4.366, 3.213, 11.418], [0.927, 9.021, 12.305], [3.807, 9.312, 19.055], [9.551, 1.771, 19.898], [2.096, 4.516, 23.166], [9.093, 4.51, 23.172], [0.344, 0.375, 22.875], [0.349, 7.1, 24.268], [1.995, 5.708, 18.957], [5.473, 1.667, 21.017], [7.347, 5.625, 22.888], [9.28, 5.473, 19.273], [7.347, 0.376, 22.882], [5.598, 5.956, 24.699], [0.328, 3.097, 22.684], [3.845, 1.847, 24.268], [1.122, 2.854, 15.359], [2.094, 0.707, 24.685], [1.54, 5.962, 16.848], [5.593, 3.144, 24.652], [2.128, 1.714, 20.508], [2.104, 8.4, 24.631], [3.863, 8.349, 22.679], [0.34, 1.848, 24.267], [5.957, 7.683, 17.99], [3.854, 7.102, 24.267], [10.245, 4.962, 14.133], [9.1, 8.397, 24.645], [3.147, 0.472, 15.405], [2.1, 5.96, 24.691], [2.087, 3.146, 24.634], [5.599, 9.762, 23.163], [3.816, 8.04, 20.575], [9.096, 0.702, 24.692], [3.848, 0.376, 22.873], [5.604, 8.398, 24.642], [0.337, 8.229, 20.537], [3.88, 2.92, 20.466], [5.599, 4.511, 23.175], [5.618, 9.48, 21.033], [9.551, 0.422, 18.411], [2.131, 4.247, 21.055], [2.29, 0.167, 19.21], [5.59, 0.702, 24.69], [0.433, 4.265, 18.966], [5.14, 9.989, 17.049], [7.343, 1.848, 24.274], [8.47, 6.135, 17.561], [9.095, 9.761, 23.165], [5.569, 2.966, 18.905], [9.102, 5.954, 24.696], [3.853, 3.097, 22.686], [7.469, 4.502, 19.313], [3.851, 5.624, 22.883], [8.72, 7.856, 16.743], [3.512, 9.475, 13.14], [5.429, 4.304, 21.031], [3.137, 4.046, 16.145], [9.086, 3.145, 24.65], [7.341, 3.095, 22.689], [2.097, 9.766, 23.159], [2.126, 9.472, 21.032], [0.345, 5.622, 22.882], [5.736, 1.39, 17.624], [3.692, 1.425, 18.307], [2.476, 1.971, 16.47], [9.282, 4.227, 21.045], [5.135, 4.514, 14.362], [2.089, 6.963, 20.637], [0.485, 3.047, 20.606], [3.764, 6.804, 18.705], [0.343, 8.347, 22.682], [7.351, 7.102, 24.274], [1.553, 4.725, 14.9], [7.353, 8.346, 22.684], [5.539, 5.068, 16.743], [0.063, 8.113, 16.157], [2.578, 8.435, 16.997], [2.664, 4.674, 13.22], [0.262, 6.892, 19.001], [7.71, 5.47, 13.914], [7.188, 2.532, 20.433], [8.072, 1.903, 15.758], [4.671, 6.992, 13.069], [8.829, 7.04, 20.528], [4.875, 2.397, 16.086], [9.081, 9.56, 21.022], [0.474, 9.637, 19.111], [8.467, 9.135, 18.247], [4.5, 8.418, 17.361], [8.489, 2.95, 14.405], [6.037, 6.473, 14.618], [5.532, 5.367, 18.937], [4.642, 7.957, 15.665], [6.548, 9.858, 13.03], [1.12, 1.164, 17.818], [7.387, 7.943, 15.302], [7.428, 2.784, 16.994], [7.288, 8.514, 20.329], [2.738, 7.718, 12.569], [4.91, 10.316, 14.453], [3.525, 4.313, 18.983], [1.979, 7.035, 14.637]]}, "structure_after_r2SCAN": {"cell_angstrom": [10.5, 10.5, 30.0], "elements": "O O O O O O Si Si Si O O O Si O Si Si Si Si O O O O O Si O O O Si O O Si O O O Si O O O Si O O Si O O O O O Si Si O Si O O O O O Si O O Si O Si O Si Si Si O O Si O O O O Hf Hf O Hf Hf O O Hf O O O Hf O O O O O O O Hf O Hf O O O O O Hf Hf O O O Hf Hf Hf O Hf O Hf O O O Hf O Hf O O O O O Hf O O O O O Hf O O Hf O Hf O O O Hf O O Hf Hf O O O O O O O Pa V O O O O O O V O Pa Pa O O O O O Pa Pa Pa O O", "tags": "1100110000001101000110000111010110110110110000010000101110000101010101111222211212222121212221212122212221121111211212122121111222121111111122121111111111111111111111111111", "positions_angstrom": [[7.346, 0.794, 15.527], [3.261, 5.594, 10.875], [2.245, 6.961, 6.088], [9.739, 0.756, 5.301], [0.734, 1.154, 11.191], [6.877, 1.652, 11.554], [4.377, 3.445, 6.869], [8.325, 4.834, 6.65], [2.793, 5.748, 7.016], [3.972, 4.904, 6.237], [1.731, 2.239, 8.939], [9.006, 8.667, 5.629], [5.723, 10.461, 9.424], [3.749, 7.994, 10.496], [6.05, 4.673, 8.877], [7.484, 0.095, 11.694], [5.438, 9.182, 6.706], [8.047, 7.608, 6.426], [8.058, 1.578, 7.072], [1.774, 3.503, 11.187], [8.758, 4.186, 12.069], [2.16, 9.079, 7.838], [0.265, 2.458, 6.878], [9.608, 6.411, 8.66], [4.755, 3.789, 8.43], [7.264, 4.093, 9.871], [7.77, 0.969, 18.819], [0.178, 10.138, 11.372], [3.973, 8.956, 6.03], [9.884, 0.823, 16.381], [6.451, 1.424, 6.95], [4.81, 1.558, 13.117], [6.229, 7.191, 20.258], [10.213, 9.863, 7.508], [8.785, 4.284, 10.47], [9.907, 3.177, 9.985], [1.187, 9.284, 5.431], [5.535, 6.034, 9.59], [5.193, 4.089, 15.539], [9.506, 5.06, 7.762], [9.336, 5.821, 10.142], [9.185, 4.381, 13.61], [5.422, 9.258, 8.349], [1.712, 4.614, 7.488], [3.032, 2.526, 6.756], [6.487, 8.022, 6.299], [5.645, 2.652, 6.238], [4.012, 6.567, 9.782], [9.346, 2.083, 6.212], [3.34, 6.514, 8.329], [2.411, 8.58, 6.303], [6.914, 4.845, 7.496], [7.004, 9.922, 10.278], [8.411, 7.38, 8.035], [0.325, 9.456, 9.916], [9.096, 10.338, 11.816], [0.869, 2.501, 10.317], [0.404, 7.352, 8.432], [8.251, 6.157, 5.713], [1.647, 2.975, 7.51], [6.047, 0.08, 6.146], [1.953, 7.552, 16.073], [5.942, 1.275, 8.483], [3.167, 4.152, 11.664], [10.173, 9.781, 5.887], [5.221, 1.814, 11.573], [8.738, 3.546, 5.728], [4.703, 0.614, 10.554], [0.667, 8.96, 8.452], [4.483, 3.249, 11.263], [1.108, 9.159, 12.289], [4.256, 9.518, 18.85], [9.937, 2.015, 19.817], [2.626, 4.78, 22.938], [9.623, 4.774, 22.944], [0.874, 0.638, 22.647], [0.88, 7.363, 24.04], [2.543, 5.847, 18.928], [6.008, 1.912, 20.834], [7.877, 5.889, 22.66], [9.803, 5.695, 19.099], [7.877, 0.64, 22.654], [6.129, 6.219, 24.471], [0.859, 3.36, 22.456], [4.376, 2.11, 24.039], [1.3, 3.116, 15.582], [2.624, 0.97, 24.457], [2.019, 6.036, 16.732], [6.123, 3.408, 24.424], [2.673, 1.957, 20.45], [2.634, 8.663, 24.403], [4.393, 8.612, 22.451], [0.871, 2.111, 24.039], [6.428, 7.88, 17.752], [4.384, 7.365, 24.039], [10.65, 4.987, 13.865], [9.63, 8.66, 24.417], [3.436, 0.806, 15.427], [2.63, 6.223, 24.463], [2.618, 3.41, 24.406], [6.13, 10.025, 22.935], [4.397, 8.267, 20.372], [9.626, 0.965, 24.464], [4.379, 0.64, 22.645], [6.134, 8.661, 24.414], [0.872, 8.41, 20.346], [4.44, 3.128, 20.23], [6.129, 4.774, 22.947], [6.122, 9.687, 20.81], [10.001, 0.567, 18.37], [2.632, 4.535, 20.756], [2.786, 0.403, 19.147], [6.121, 0.965, 24.462], [0.927, 4.445, 18.758], [5.477, 10.2, 16.842], [7.874, 2.111, 24.046], [8.84, 6.418, 17.479], [9.625, 10.024, 22.937], [6.17, 3.166, 18.673], [9.632, 6.218, 24.468], [4.384, 3.361, 22.458], [7.984, 4.719, 19.138], [4.381, 5.887, 22.654], [9.058, 8.07, 16.533], [3.706, 9.536, 13.323], [5.955, 4.543, 20.771], [3.612, 4.065, 15.884], [9.617, 3.408, 24.422], [7.872, 3.358, 22.461], [2.628, 10.029, 22.931], [2.651, 9.711, 20.848], [0.876, 5.886, 22.654], [6.258, 1.529, 17.479], [4.181, 1.706, 18.246], [2.761, 2.248, 16.514], [9.829, 4.485, 20.836], [5.53, 4.672, 14.084], [2.655, 7.209, 20.502], [0.991, 3.222, 20.372], [4.272, 7.017, 18.507], [0.874, 8.611, 22.454], [7.882, 7.365, 24.046], [1.873, 4.841, 14.842], [7.883, 8.609, 22.456], [5.93, 5.268, 16.45], [0.445, 8.144, 16.05], [3.002, 8.531, 16.807], [2.95, 4.566, 13.198], [0.832, 7.041, 18.865], [8.133, 5.451, 14.224], [7.722, 2.79, 20.229], [8.679, 1.854, 15.675], [4.902, 7.148, 12.932], [9.379, 7.286, 20.357], [5.592, 2.567, 15.879], [9.613, 9.831, 20.768], [1.01, 9.809, 18.918], [8.936, 9.272, 18.122], [4.901, 8.554, 17.176], [9.024, 2.889, 14.296], [6.408, 6.618, 14.318], [6.084, 5.604, 18.639], [5.092, 8.149, 15.489], [6.692, 9.986, 12.994], [1.497, 1.533, 17.971], [7.757, 8.04, 15.052], [8.153, 2.778, 16.935], [7.83, 8.75, 20.117], [2.942, 7.896, 12.493], [5.168, 10.543, 14.469], [4.131, 4.53, 18.718], [2.299, 7.094, 14.509]]}, "run_times": ["melt and quench of 2 cells with the learned potential PET-MAD, 64 runs (172 atoms): 1,989 to 6,439 s each on 4 vCPUs (AMD EPYC, Intel Xeon).", "r²SCAN relaxation, 128 runs (172 atoms): 423 to 2,079 s each on 16 vCPUs (AMD EPYC, Intel Xeon).", "HSE06 single point, 4 runs (172 atoms): 623 to 1,666 s each on 16 vCPUs (AMD EPYC, Intel Xeon)."]}